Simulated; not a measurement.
{"formula": "C16H11Cl2CuN3O2", "space_group": "P-1", "property": "band gap", "method": {"name": "HSE06, without phonons or spin–orbit coupling", "program": "dft", "known_error": "In our tests on nine magnetic oxides of copper, HSE06's gap was always wider than the measured one, by 1.4 eV on average."}, "notes": ["Whether the gap is direct is judged in the zone of the magnetic cell, which is twice as large as the crystal's primitive cell and folds its bands.", "Excitations within a partly filled d shell can absorb light far below this gap.", "The remaining notes are on the crystal's structure and ground state.", "r²SCAN binds monovalent Cu in halides too weakly against divalent Cu and the metal, by 0.3 to 0.5 eV for each Cu atom in our tests against measurement. So it makes the real CuCl, CuBr and CuI unstable, and halides with less Cu too stable.", "r²SCAN+rVV10 can choose the wrong magnetic order, or give one to a crystal that really has none."], "values": {"band_gap_eV": 3.29, "gap_type": "direct", "least_direct_gap_eV": 3.29, "sizes_of_the_largest_moments_within_atomic_spheres_μB": {"Cu": 0.69}}, "structure": {"cell": {"a": 8.279, "b": 9.233, "c": 10.339, "alpha": 83.47, "beta": 85.61, "gamma": 70.65}, "sites": [["Cu", "2i", 0.0846, 0.0995, 0.3782], ["C", "2i", 0.0094, 0.3116, 0.9255], ["C", "2i", 0.0162, 0.1824, 0.0094], ["C", "2i", 0.0792, 0.4104, 0.3352], ["C", "2i", 0.1068, 0.5461, 0.3534], ["C", "2i", 0.1575, 0.3526, 0.8943], ["C", "2i", 0.1691, 0.0939, 0.0672], ["C", "2i", 0.1696, 0.4857, 0.8138], ["C", "2i", 0.2377, 0.5381, 0.4327], ["C", "2i", 0.2696, 0.6826, 0.7458], ["C", "2i", 0.2925, 0.2664, 0.4727], ["C", "2i", 0.3091, 0.2655, 0.958], ["C", "2i", 0.3145, 0.1373, 0.0441], ["C", "2i", 0.3108, 0.535, 0.8163], ["C", "2i", 0.3318, 0.3964, 0.4938], ["C", "2i", 0.3722, 0.7882, 0.7318], ["C", "2i", 0.4662, 0.438, 0.8759], ["O", "2i", 0.3977, 0.5391, 0.1285], ["O", "2i", 0.4572, 0.3018, 0.9406], ["N", "2i", 0.0558, 0.5954, 0.7365], ["N", "2i", 0.116, 0.7174, 0.6971], ["N", "2i", 0.1692, 0.2737, 0.3936], ["H", "2i", 0.0273, 0.6564, 0.3107], ["H", "2i", 0.0988, 0.8486, 0.9689], ["H", "2i", 0.1121, 0.6185, 0.1139], ["H", "2i", 0.1752, -0.0076, 0.1332], ["H", "2i", 0.2608, 0.6444, 0.4464], ["H", "2i", 0.3172, 0.88, 0.7963], ["H", "2i", 0.3612, 0.1531, 0.5178], ["H", "2i", 0.3702, 0.8442, 0.6331], ["H", "2i", 0.4311, 0.0738, 0.0937], ["H", "2i", 0.4345, 0.3833, 0.5577], ["H", "2i", 0.5026, 0.7243, 0.7595], ["Cl", "2i", 0.0415, 0.0768, 0.6363], ["Cl", "2i", 0.3527, 0.9272, 0.3617]], "relaxed_in": "r²SCAN+rVV10", "starting_structure": "a measured one from the Crystallography Open Database"}, "ground_state": {"method": "r²SCAN+rVV10", "program": "dft", "energy_above_hull_meV_per_atom": 270, "band_gap_eV": 1.52, "magnetic_order": "antiferromagnetic"}, "run_times": {"this_property": ["HSE06 single point with band energies (140 atoms, 4 k-points, bands at 3 k-points, spin-polarised): 5.0 min on 32 vCPUs (Intel Xeon)."]}}